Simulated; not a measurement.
{"formula": "CuScOSe", "space_group": "P4/nmm", "property": "refractive index and optical absorption", "method": {"name": "r²SCAN by independent particles, moved to HSE06's gap, without excitons, local fields, phonons or spin–orbit coupling", "program": "dft", "known_error": "In our tests on 54 crystals with direct gaps over 1.2 eV, it missed the refractive index measured below the gap by 3% on average, while Abbe numbers were about a quarter too high, and absorption near the edge was often only half the measured."}, "notes": ["The onsets share the error of HSE06's gap. In our tests on 80 compounds of Cu or Ag, HSE06 missed the measured gap by 0.35 eV on average, and was usually too narrow.", "The remaining notes are on the crystal's structure and ground state.", "r²SCAN puts Cu's and Ag's filled d levels too high, so such a compound's gap is typically 0.6 to 1.1 eV too narrow, and can close."], "caution": "Some of these results are doubtful; see the notes after them.", "values": {"refractive_index_at_long_wavelengths": 2.83, "electronic_permittivity": 7.99, "refractive_index_at_589_nm": 3.15, "refractive_index_at_589_nm_by_polarisation": {"across c": 3.18, "along c": 3.08}, "birefringence_at_long_wavelengths": 0.045, "birefringence_at_589_nm": 0.105, "abbe_number": null, "onset_of_direct_absorption_at_1_per_μm_eV": 2.45, "onset_above_band_gap_eV": 0.16, "onset_of_direct_absorption_at_10_per_μm_eV": 2.87, "direct_absorption_at_589_nm_per_μm": 0, "efficiency_of_an_ideal_solar_cell_0.5_μm_thick_by_direct_absorption_percent": 12.4}, "structure": {"origin_choice": 2, "cell": {"a": 3.68, "c": 8.712}, "sites": [["Cu", "2a", 0.75, 0.25, 0], ["Sc", "2c", 0.25, 0.25, 0.3852], ["O", "2b", 0.75, 0.25, 0.5], ["Se", "2c", 0.25, 0.25, 0.8054]], "relaxed_in": "r²SCAN", "starting_structure": "a calculated one from the Open Quantum Materials Database"}, "ground_state": {"method": "r²SCAN", "program": "dft", "energy_above_hull_meV_per_atom": 61, "magnetic_order": "none"}, "notes_on_the_results": {"notes": ["Every transition is moved up by 0.66 eV, which makes the least direct gap 2.41 eV, as in HSE06. The band gap in HSE06 is 2.29 eV, and without phonons nothing is absorbed between the two.", "The transition across r²SCAN's least direct gap, at Γ, is allowed: its Kane energy 2|p|²/m is 2.26 eV, as a mean over polarisations (3.4 across c and 0.00 along c). That is summed over the 2 transitions within about 0.03 eV of the lowest.", "Some polarisation reaches 1 per μm at 2.43 eV, and at 2.78 eV all of them do, a spread of 0.35 eV. By axis, it is first reached at 2.43 eV across c and 2.78 eV along c.", "Up to 9 eV, the mean ε₂, smoothed, has peaks of 8.2 at 3.3 eV, 8.5 at 3.8 eV, 11 at 4.8 eV and 10 at 7.5 eV.", "The mean index rises by 0.4324 from 656 to 486 nm, for an Abbe number of 5.0, which doesn't count, since the crystal absorbs at or near those wavelengths.", "Sunlight (AM1.5G) offers 9.1 mA/cm² above the band gap of 2.29 eV, of which a film 500 nm thick on a mirror, with no reflection at its front, absorbs 6.8 by direct transitions. With only the radiative loss of a perfect absorber with that gap, a film's efficiency would be 12.4%.", "Spin–orbit coupling, which is left out, narrows the band gap by 0.06 eV, and may move the onsets by as much."]}, "run_times": {"this_property": ["HSE06 single point with band energies (8 atoms, 72 k-points, bands at 5 k-points): 17 s on 16 vCPUs (AMD EPYC).", "r²SCAN single point with independent-particle optics, 2 runs (8 atoms, 128 k-points): 11 s (1 k-point for the optics, 23 empty bands) and 79 s (36 empty bands) on 4 vCPUs (AMD EPYC).", "Together these used 11 vCPU-minutes."]}}